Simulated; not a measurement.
{"title": "A matched pair for the selective deposition of GeSn: SnCl₄, with no inhibitor, on bare Si and on SiOCH", "precursor": "SnCl₄ [tin tetrachloride]", "series": ["Selective deposition: each precursor, with no inhibitor, on two surfaces. The first is bare Si(100), with buckled dimers (p(2×2)), and the second is methylated amorphous SiO₂ (a model of SiOCH), with 2.8 Si–CH₃ and 1.4 OH per nm²", "Selective deposition: SnCl₄ [tin tetrachloride], with no inhibitor, on two surfaces. The first is bare Si(100), with buckled dimers (p(2×2)), and the second is each member in turn"], "method": "Plane-wave PAW DFT, on periodic slabs. Learned potentials quenched any glass and proposed the poses and paths, and r²SCAN+rVV10 refined the lowest, so it gives the structures, bond lengths and charges. The other functionals' energies are single points on those structures, with hybrids only where the slab has a gap. A lower pose or path may exist, and only a few sorts of first reaction were searched.", "known_errors": "Such calculations failed our test of whether they predict a measured selectivity. A kinetic rule, which we fixed beforehand, turned their energies into a call of growth on one surface, on the other, or with no selectivity. It was right for 22 of 50 published cases (44%), where always saying “no selectivity” is right for 25. Of the 25 selective cases it got 6 and had 3 backwards, and it called 9 of the other 25 selective. Where all the functionals agreed it was right for 19 of 38. On 24 further cases it got 11, as does that same guess. This tests the slabs, the energies and that rule together, and says nothing of any one energy's accuracy. The simpler comparisons of rates that are given here weren't tested themselves, and neither they nor the methods' agreement should be read as a forecast of whether or where a film grows. Each surface is one small, ideal patch, which is taken to stay as it is. A rate is that of the most reactive site that was found, however scarce, so a face with few such sites can seem as reactive as one with many. Steps, grain boundaries, dirt, later reactions, the precursor's decomposition in the gas and the growth of nuclei are left out, so a ratio of first steps' rates isn't a film's selectivity. This method's transition states missed our check against measurements: r²SCAN+rVV10 put 18 of 19, mostly of small molecules on silicon and metals, lower against the gas than experiments do, and was off by 0.38 eV on average (76% of their mean size, or 3.7 decades in a rate at 250 °C), and rev-vdW-DF2 by 0.30 eV (59%). A second check judged r²SCAN+rVV10's mean errors by pass marks that we fixed beforehand. Its measurements are mostly of small molecules, and its desorptions mostly of weakly bound ones, near 200 K. The 55 free-energy barriers to desorption from metals were 22% off, mostly too high, which passes, but is no better than guessing one value for all (rev-vdW-DF2 was 30% off, mostly too low, and misses). Without Au and Ag r²SCAN+rVV10's error is 32%, which would miss. The 31 on bare oxides and graphite were 18% off, which passes (rev-vdW-DF2 was 29% off, and misses). The 20 prefactors of desorption were 1.5 decades off, mostly too high, which only just passes, but is no better than guessing one value for all. The 16 free-energy barriers to a first reaction on metals were 26% off, mostly too low, which misses (rev-vdW-DF2 was 26% off, mostly too low, and misses). The 14 free-energy barriers to a layer's decomposition on metals were 51% off, mostly too high, which misses, and is no better than guessing one value for all (rev-vdW-DF2 was 50% off, and misses). The worst was four times too high, in a perfect layer that left its fragments no free site, and 3 more layers gave no value. The 10 chances that a precursor reacts at a collision were 4.2 decades off, too high in 8, which misses, and is no better than guessing one value for all (rev-vdW-DF2 was 4.0 decades off, too high in 8, and misses). About half of those references are our estimates from the dose that saturates a face, whereas the calculation is for its best site. The 12 chances that H₂ or CH₄ reacts at a collision with a metal were 1.6 decades off, too high in 12, which passes (rev-vdW-DF2 was 1.0 decades off, too high in 10, and passes). The 43 full layers' densities were 27% off, which misses. On metals the outcome was right for 42 of 43 molecules that react on heating, and 18 of 27 that leave whole, which misses. Another 5 of its slowest cases hadn't ended. No rate was checked for a precursor of Mo, Ru or Hf, on a native oxide, or for any precursor on a layer. The SiOCH slab may not be in its lowest form. ", "definitions": "Energies are electronic ones, in eV, with no zero-point term. A binding energy, a top and a reaction energy count from the surface and the molecule apart, and are negative where they lie lower. A reaction's top is its highest saddle, or what stands in for one, and its products may lie higher still. Its barrier is that top above the whole molecule's bound state, as it's given. No barrier was searched between that state and the gas or a path's start, so the desorption barrier is taken as the binding's size. A reaction's values are those of the site where its path was followed, and its product may lie lower at another. A table of the fastest reaction's rates takes each method's own fastest at each temperature. A star marks what is bound to the surface, and ·H a molecule or ligand that has taken up a hydrogen.", "rates": {"about": "Rates are by transition-state theory, from each named method's energies on r²SCAN+rVV10's structures, with a value for each temperature. The spread is the range of the methods' logarithms. rev-vdW-DF2 and optB88-vdW are close kin, so their agreement shows little. Gases are ideal, with their translation, rigid rotation, symmetry number and spin. Calculated vibrations are r²SCAN+rVV10's harmonic ones, of the whole molecule and of the surface's light atoms that it engages. A small imaginary one counts as real, and any under 50 cm⁻¹ is raised to that. Every site is taken to cover 0.2 nm², to match the calculated one, to ignore its neighbours and to trap each molecule that strikes it while it's empty. Desorption follows from that by detailed balance. “At once” marks a constant over kT/h, about 10¹³ s⁻¹, where this theory fails and no spread is given. A reaction's rate is how fast an unreacted site is converted for good, if that were its only reaction. A product can fall back until its by-product leaves, or until a further step uses it up, which is assumed to take a second. Only the time that a site spends unreacted is counted, so a rate can exceed that step's. A reaction with no barrier, whose product lies below the bound molecule, is taken straight from the gas, with no wait as that molecule, so its rate is an upper limit. The rate includes the wait for a molecule, so it can't exceed the collisions, and methods that all reach that limit may still differ on the barrier. Tunnelling, other conformers and a weakly bound molecule's free gliding are left out, so the spread isn't the whole error. These are single steps on an ideal face, and not rates of growth.", "celsius": [250, 400, 550], "pressures_Pa": {"precursor": 10}}, "surfaces": {"bare Si": {"is": "bare Si(100), with buckled dimers (p(2×2))", "note": "The p(2×2) buckling stands in for the real face's closely related c(4×2).", "slab's_band_edges_from_the_vacuum_eV": {"r²SCAN+rVV10": {"highest_filled": -5.35, "lowest_empty": -4.9}, "HSE06-D3(BJ)": {"highest_filled": -5.51, "lowest_empty": -4.7}}}, "SiOCH": {"is": "methylated amorphous SiO₂ (a model of SiOCH), with 2.8 Si–CH₃ and 1.4 OH per nm²", "note": "This is one patch of 1.5 nm² of one glass, whose sites differ from each other and from other patches'. It has strained small rings, and hollows about 5 Å deep. Its methyls are all on top, where a real low-k film also has them inside, and often pores.", "slab's_band_edges_from_the_vacuum_eV": {"r²SCAN+rVV10": {"highest_filled": -7.73, "lowest_empty": -1.43}, "HSE06-D3(BJ)": {"highest_filled": -8.57, "lowest_empty": -1.24}}}}, "precursor_on_the_clean_surfaces": {"bare Si": {"cell": "1.18 nm², 72 atoms before the gas, 2×2 k-points and 510 eV", "doubts": ["Some of these results are doubtful; see the notes after them."], "whole_molecule": {"held_by": "1 bond between its Cl and the face's Si", "shortest_distances_Å": {"its Cl to the face's Si": 2.45}, "its_most_stretched_bond": "Sn–Cl, by 6%", "binding_energy_eV": {"r²SCAN+rVV10": -0.48, "rev-vdW-DF2": -0.58, "optB88-vdW": -0.73, "HSE06-D3(BJ)": -0.62, "spread": "0.25 eV (52%)"}, "vibrations": "calculated", "desorption": {"log10_prefactor_per_second_at_400_C": 15.3, "log10_rate_constant_per_second": {"r²SCAN+rVV10": [12.1, 12.8, "at once"], "rev-vdW-DF2": [11.0, 12.0, 12.6], "optB88-vdW": [9.6, 10.9, 11.7], "HSE06-D3(BJ)": [10.6, 11.7, 12.3], "spread": [2.5, 1.9, null]}}}, "fastest_reaction_by_r²SCAN+rVV10_at_400_C": {"equation": "SnCl₄ → SnCl₃* + Cl*", "doubts": ["Some of these results are doubtful; see the notes after them."], "sort": "scission of its Sn–Cl bond", "reaction_energy_eV": {"r²SCAN+rVV10": -3.25, "rev-vdW-DF2": -3.23, "optB88-vdW": -3.43, "HSE06-D3(BJ)": -3.45, "spread": "0.22 eV (7%)"}, "vibrations": "calculated", "notes_on_the_results": {"doubts": ["No barrier was found on the path to its product, so its rate is an upper limit."]}}, "log10_rate_of_the_fastest_reaction_per_site_per_second": {"r²SCAN+rVV10": [4.2, 4.1, 4.1], "rev-vdW-DF2": [4.2, 4.1, 4.1], "optB88-vdW": [4.2, 4.1, 4.1], "HSE06-D3(BJ)": [4.2, 4.1, 4.1], "spread": [0.0, 0.0, 0.0]}, "notes_on_the_results": {"doubts": ["The search for poses also met a reacted state (SnCl₄ → SnCl₂* + Cl* + Cl*) at about -5.5 eV in r²SCAN+rVV10, below the bound molecule and every product on the surface that is given. No path to it is given, so the molecule may be held more firmly than these values and rates suggest."]}}, "SiOCH": {"cell": "1.45 nm², 109 atoms before the gas, 1×1 k-points and 540 eV", "whole_molecule": {"held_by": "1 bond between its Sn and the face's O and 1 hydrogen bond between its Cl and the face's H", "shortest_distances_Å": {"its Sn to the face's O": 2.49, "its Cl to the face's H": 2.45}, "bader_charge_of_the_bound_molecule_e": -0.02, "binding_energy_eV": {"r²SCAN+rVV10": -0.58, "rev-vdW-DF2": -0.44, "optB88-vdW": -0.66, "HSE06-D3(BJ)": -0.67, "ωB97M-V": -0.61, "spread": "0.23 eV (40%)"}, "vibrations": "calculated", "desorption": {"log10_rate_constant_per_second": {"r²SCAN+rVV10": [12.3, "at once", "at once"], "rev-vdW-DF2": ["at once", "at once", "at once"], "optB88-vdW": [11.6, 12.7, "at once"], "HSE06-D3(BJ)": [11.5, 12.6, "at once"], "ωB97M-V": [12.0, 13.0, "at once"]}}}, "fastest_reaction_by_r²SCAN+rVV10_at_400_C": {"equation": "O–H* + SnCl₄ → O–SnCl₃* + HCl", "sort": "exchange of its Cl with the face's O–H", "lengths_at_its_top_Å": {"O–H, parting": 1.31, "H–Cl, forming": 1.47, "Sn–O, forming": 2.02}, "barrier_eV": {"r²SCAN+rVV10": 0.79, "rev-vdW-DF2": 0.72, "optB88-vdW": 0.77, "HSE06-D3(BJ)": 0.84, "ωB97M-V": 0.96, "spread": "0.24 eV (30%)"}, "top_eV": {"r²SCAN+rVV10": 0.21, "rev-vdW-DF2": 0.28, "optB88-vdW": 0.11, "HSE06-D3(BJ)": 0.17, "ωB97M-V": 0.35, "spread": "0.24 eV (114%)"}, "reaction_energy_with_the_by_product_in_the_gas_eV": {"r²SCAN+rVV10": 0.29, "rev-vdW-DF2": 0.31, "optB88-vdW": 0.19, "HSE06-D3(BJ)": 0.19, "ωB97M-V": 0.24, "spread": "0.12 eV (41%)"}, "desorption_barrier_of_the_by_product_eV": {"r²SCAN+rVV10": 0.32, "rev-vdW-DF2": 0.29, "optB88-vdW": 0.39, "HSE06-D3(BJ)": 0.35, "ωB97M-V": 0.31, "spread": "0.10 eV (31%)"}, "vibrations": "calculated", "log10_prefactor_per_second_at_400_C": 12.5}, "log10_rate_of_the_fastest_reaction_per_site_per_second": {"r²SCAN+rVV10": [-1.9, -1.6, -1.3], "rev-vdW-DF2": [-2.6, -2.1, -1.7], "optB88-vdW": [-1.0, -0.8, -0.7], "HSE06-D3(BJ)": [-1.6, -1.3, -1.0], "ωB97M-V": [-3.3, -2.6, -2.1], "spread": [2.3, 1.8, 1.4]}}}, "comparison": {"about": "These are calculated steps on ideal slabs, and no forecast of whether or where a film grows, even where the methods agree. A rule that we built on such steps called 22 of 50 published cases of selective deposition rightly (44%), where always saying “no selectivity” gets 25. What follows comes from the same states as the rates above. The precursor's uptake is how often an empty site gains it for at least a second. Where the bound molecule stays that long, every collision is assumed to count, less any that a calculated saddle before that state turns back. Otherwise it's the collisions times the chance of its likeliest reaction that leaves its central atom there. It has a range where a product can fall back or carry that atom off, or where the whole molecule, if it ignored its neighbours, would fill most sites but leaves within a second, as the further step that uses that state up takes a second or no time. Where r²SCAN+rVV10 has a by-product leave within that second, its calculated exit is the further step, and gives no range.", "log10_of_the_precursor's_uptake_on_bare Si_over_that_on_SiOCH": {"r²SCAN+rVV10": [6.1, 5.7, 5.3], "rev-vdW-DF2": [6.8, 6.2, 5.8], "optB88-vdW": [5.1, 4.9, 4.7], "HSE06-D3(BJ)": [5.7, 5.4, 5.1], "spread": [1.7, 1.3, 1.1]}, "at_400_C": "By r²SCAN+rVV10, on bare Si the precursor is taken up by reacting (SnCl₄ → SnCl₃* + Cl*), at about 10^4 s⁻¹. On bare Si DFT didn't search for a barrier on the way to that path's start, so the rate may be too high. On SiOCH the precursor is taken up by reacting (O–H* + SnCl₄ → O–SnCl₃* + HCl), at about 10^-2 s⁻¹. Its calculated uptake is at least tenfold faster on bare Si by all 4 methods."}, "run_times": {"about": "Measured hours of all the calculations that this pair draws on, most of which other records share. A card is a GPU.", "programs": ["dft", "dft", "PET-MAD-S 1.6.0", "simple-dftd3 1.7"], "r²SCAN+rVV10": {"core_hours": 89.76}, "rev-vdW-DF2": {"core_hours": 3.57}, "optB88-vdW": {"core_hours": 6.49}, "HSE06-D3(BJ)": {"core_hours": 11.38}, "ωB97M-V": {"core_hours": 18.19, "card_hours": 0.01}, "searches, and other runs": {"core_hours": 54.32, "card_hours": 0.04}}}